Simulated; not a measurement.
{"formula": "CsBiBe2Cl8", "space_group": "R-3", "property": "effective masses", "method": {"name": "r²SCAN+rVV10 without spin–orbit coupling or phonons, as the bare bands' conductivity masses, averaged over each edge's carriers at 300 K", "program": "The DFT code and BoltzTraP2 26.3.1"}, "notes": ["A carrier's mass is the harmonic mean over directions.", "The distance to the next band is the least at one k-point, among the states within 0.1 eV of the edge.", "Spin–orbit coupling on its heavy atoms can change the masses markedly.", "Spin–orbit coupling splits a degenerate valence top, and can make the holes' density-of-states mass lighter.", "Coordinates of k are in the reciprocal axes of the conventional cell.", "The remaining notes are on the crystal's structure and ground state.", "Without spin–orbit coupling, the gap in r²SCAN+rVV10 of a compound of Pb, Bi or Po can be far wider than the real one, as it is in PbTe and Bi₂Te₃.", "With spin–orbit coupling a gap in r²SCAN+rVV10 is usually too narrow, so it needn't be nearer the real one than the gap without."], "caution": "Some of these results are doubtful; see the notes after them.", "values": {"electron_mass_mₑ": 4.1, "electron_masses_by_direction_mₑ": {"in the ab plane": 3.3, "along c": 7.4}, "electron_density_of_states_mass_mₑ": 6.7, "effective_density_of_conduction_states_at_300_K_per_cm3": 4.3e+20, "conduction_bottom_at": "zone-boundary point k = (0.5, 0, 0.5)", "distance_to_the_next_conduction_band_eV": 0.0, "hole_mass_mₑ": 7.3, "hole_masses_by_direction_mₑ": {"in the ab plane": 8.8, "along c": 5.4}, "hole_density_of_states_mass_mₑ": 17, "effective_density_of_valence_states_at_300_K_per_cm3": 1.8e+21, "valence_top_at": "zone-boundary point k = (0, 0, 1.5)", "distance_to_the_next_valence_band_eV": 0.0}, "structure": {"cell": {"a": 6.207, "c": 27.611}, "sites": [["Cs", "3a", 0, 0, 0], ["Bi", "3b", 0, 0, 0.5], ["Be", "6c", 0, 0, 0.2507], ["Cl", "6c", 0, 0, 0.3207], ["Cl", "18f", 0.0169, 0.3201, 0.7757]], "relaxed_in": "r²SCAN+rVV10", "starting_structure": "a calculated one from the Alexandria database"}, "ground_state": {"method": "r²SCAN+rVV10", "program": "dft", "energy_above_hull_meV_per_atom": 24, "magnetic_order": "none"}, "notes_on_the_results": {"notes": ["Two bands meet at the valence top, to within 5 meV.", "HSE06 puts the valence top at zone-boundary point k = (0, 0.5, 1), so the holes' masses may differ from these.", "The remaining notes are on the crystal's structure and ground state.", "The crystal's relaxation moved far from the starting structure."], "on_the_method": {"known_error": "We have no test on bands as narrow as its electrons' and holes', whose masses depend strongly on the functional, and whose real carriers often hop as small polarons."}}, "run_times": {"this_property": ["r²SCAN+rVV10 single point with band energies, 5 runs (12 atoms, 32 k-points): from 3 s (bands at 35 k-points) to 25 s (bands at 320 k-points) on 16 vCPUs, summing to 60 s.", "r²SCAN+rVV10 single point with band energies (12 atoms, 32 k-points, bands at 1 k-point): 10 s on 4 vCPUs (Intel Xeon).", "BoltzTraP2, band interpolation and Boltzmann transport (12 atoms, 6 bands, 394 irreducible k-points): 7 s on 4 vCPUs (AMD EPYC).", "Together these used 17 vCPU-minutes."]}}